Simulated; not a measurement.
{"title": "Ge in place of Si, by its depth in Si(001)-2×1, strained by −1.5% in its plane", "sort": "surface segregation", "process": "epitaxy on Si from the vapour, or its doping, pretreatment or contamination", "equation": "Ge (deep) + Si (shallow) → Ge (shallow) + Si (deep)", "surface": "Si(001)-2×1, strained by −1.5% in its plane: rows of dimers, eight to a cell. It is clean.", "series": [{"series": "surface segregation, as the strain changes (dopant: Ge; crystal: Si; face: (001)-2×1; cover: none)", "what_changes": "the strain", "here": "strained by −1.5% in its plane"}, {"series": "surface segregation, as the dopant changes (crystal: Si; face: (001)-2×1; cover: none; strain: strained by −1.5% in its plane)", "what_changes": "the dopant", "here": "Ge"}, {"series": "surface segregation, as the cover changes (dopant: Ge; crystal: Si; face: (001)-2×1; strain: strained by −1.5% in its plane)", "what_changes": "the cover", "here": "none"}], "method": {"slab": "The slab has 14 atomic layers, and was built, before its strain, at the bulk's r²SCAN+rVV10 lattice constants. Its lowest two layers are held, as is the underside's ending of H. The top's reconstruction and cover were chosen, and weren't tested against others. The dopant was relaxed from the lattice's sites. No other form, such as an interstitial, was searched for. For this record DFT relaxed all but the 64 held atoms of the slab's 256 (GeSi₂₂₃H₃₂), in a periodic cell of 15.14 by 15.14 Å at 90° (2.29 nm²) that is 32.5 Å high.", "dft": "Plane-wave PAW DFT in our DFT code, with a cutoff of 510 eV (around which the plane waves fade out), the single k-point (0.25, 0.25), Gaussian smearing of 0.02 eV and a dipole correction. Structures were converged on r²SCAN+rVV10's own forces, to 0.03 eV/Å unless a doubt says otherwise, by our optimiser, in which a learned potential only chooses the next point. Each energy is then a single point with a search for lower electronic states, magnetic ones included. The values in HSE06-D3(BJ), rev-vdW-DF2 and RPBE are such single points on r²SCAN+rVV10's structures, and not those methods' own minima or saddles. RPBE has no dispersion term, so can put a state that dispersion binds, as it does a large adsorbed molecule, far too high.", "search": "Each slab was relaxed by DFT from the built lattice, with no search for rebuilt forms, so a lower form may exist."}, "known_errors": ["This sort of step missed our check against measurements. Against 6 measured segregation enthalpies on Si(001) and Ge(001), r²SCAN+rVV10 was off by 0.29 eV on average (53% of their mean size), and too low in 4. On the same structures the error was 0.30 eV (53%) in HSE06-D3(BJ), 0.26 eV (47%) in rev-vdW-DF2, 0.28 eV (51%) in RPBE. Of 9 differences over 0.3 eV between those cases, r²SCAN+rVV10 had the right sign in 8, and was off by 0.39 eV (72%) on average. The references are all one laboratory's, from growth that may not have reached equilibrium, and no compound was checked.", "On our structures, mostly of non-metals, VASP's single points repeated 133 of r²SCAN+rVV10's barriers to 0.008 eV on average (1% of their mean size), and 159 reaction energies to 0.012 eV (1%). A finer k-mesh moved such values by under 0.01 eV on average (under 1%), and by 0.17 eV at most.", "Segregation energies can depend more on the k-mesh than that average, where the dopant gives a carrier. A dopant can also give its carrier to the surface's own states, and its energy then needn't have levelled off by the deep reference's layer.", "Energies are electronic ones, extrapolated to no smearing, with no zero-point, thermal or entropy terms and no spin–orbit coupling. They hold for this slab and coverage, and the slab's size wasn't varied for this case."], "values": [{"quantity": "segregation energy to the top atomic layer", "definition": "The neutral slab's energy with the Ge atom there, less that with it in the ninth atomic layer, so it's negative where the shallower site is favoured. There is one Ge atom to 229 Å² of the face, so neither state is the dilute bulk's.", "eV": {"r²SCAN+rVV10": -0.36, "HSE06-D3(BJ)": -0.35, "rev-vdW-DF2": -0.43, "RPBE": -0.45}, "agreement": "The slab's 3 methods with dispersion agree on the sign, and span 0.08 eV, or 22% of r²SCAN+rVV10's value. RPBE, without dispersion, has the same sign as r²SCAN+rVV10."}, {"quantity": "segregation energy to the second atomic layer", "definition": "As for the value before, at this site.", "eV": {"r²SCAN+rVV10": -0.01, "HSE06-D3(BJ)": -0.02, "rev-vdW-DF2": -0.05, "RPBE": -0.04}, "agreement": "The slab's 3 methods with dispersion agree on the sign, and span 0.04 eV."}, {"quantity": "segregation energy to the third atomic layer (between the dimer rows)", "definition": "As for the value before, at this site.", "eV": {"r²SCAN+rVV10": -0.04, "HSE06-D3(BJ)": -0.04, "rev-vdW-DF2": -0.05, "RPBE": -0.05}, "agreement": "The slab's 3 methods with dispersion agree on the sign, and span 0.01 eV. RPBE, without dispersion, has the same sign as r²SCAN+rVV10."}, {"quantity": "segregation energy to the third atomic layer (under a dimer row)", "definition": "As for the value before, at this site.", "eV": {"r²SCAN+rVV10": 0.03, "HSE06-D3(BJ)": 0.04, "rev-vdW-DF2": 0.01, "RPBE": 0.02}, "agreement": "The slab's 3 methods with dispersion agree on the sign, and span 0.03 eV."}, {"quantity": "segregation energy to the fourth atomic layer (between the dimer rows)", "definition": "As for the value before, at this site.", "eV": {"r²SCAN+rVV10": -0.04, "HSE06-D3(BJ)": -0.04, "rev-vdW-DF2": -0.05, "RPBE": -0.05}, "agreement": "The slab's 3 methods with dispersion agree on the sign, and span 0.01 eV. RPBE, without dispersion, has the same sign as r²SCAN+rVV10."}, {"quantity": "segregation energy to the fourth atomic layer (under a dimer row)", "definition": "As for the value before, at this site.", "eV": {"r²SCAN+rVV10": 0.02, "HSE06-D3(BJ)": 0.03, "rev-vdW-DF2": 0.02, "RPBE": 0.02}, "agreement": "The slab's 3 methods with dispersion agree on the sign, and span 0.01 eV."}, {"quantity": "segregation energy to the sixth atomic layer", "definition": "As for the value before, at this site.", "eV": {"r²SCAN+rVV10": 0.0, "HSE06-D3(BJ)": 0.0, "rev-vdW-DF2": 0.0, "RPBE": 0.0}, "agreement": "The slab's 3 methods with dispersion span 0.00 eV."}], "notes": ["HSE06-D3(BJ)'s values are less sure, since the program warned of the state “Ge in the top atomic layer”, the state “Ge in the second atomic layer”, the state “Ge in the third atomic layer (between the dimer rows)”, the state “Ge in the third atomic layer (under a dimer row)”, the state “Ge in the fourth atomic layer (between the dimer rows)”, the state “Ge in the fourth atomic layer (under a dimer row)”, the state “Ge in the sixth atomic layer” and the state “Ge in the ninth atomic layer” (dispersion reference change)."], "states": {"about": "All of these are r²SCAN+rVV10's, unless a key names another method. An atom's number is its place in the cell, and a bonded neighbour is any atom within about 1.3 times the sum of the covalent radii, which at a saddle can be a mere contact. Bader's charges are left out where their basins were doubtful, and on a slab with covalent bonds between like atoms, where their signs can mislead. Löwdin's are on another scale, and are too positive by the electrons that their orbitals miss, as their mean shows. A slab's gap and edges are those of the whole thin slab at its k-points, surface states and underside included, so they aren't the material's own. Those points omit Γ, so they can overstate even the slab's gap, and serve only to compare states. The dipole is the whole cell's, and is positive where its positive end is on top.", "each": [{"state": "Ge in the top atomic layer", "formula": "GeSi₂₂₃H₃₂", "forms_relaxed_by_dft": 2, "bonded_neighbours_Å": {"Ge11": "Si12 2.44, Si23 2.46, Si27 2.46"}, "loewdin_charges_e": {"Ge11": -0.15, "mean of all atoms": 0.04}, "gap_eV": {"r²SCAN+rVV10": 0.64, "HSE06-D3(BJ)": 1.04}, "band_edges_from_the_vacuum_eV": {"r²SCAN+rVV10": {"highest_filled": -5.29, "lowest_empty": -4.65}, "HSE06-D3(BJ)": {"highest_filled": -5.47, "lowest_empty": -4.43}}, "dipole_e_Å": -0.27, "positions_Å": "Ge11 8.11 7.57 25.14; Si12 10.39 7.57 24.27; Si23 7.66 5.79 23.51; Si27 7.67 9.36 23.51"}, {"state": "Ge in the second atomic layer", "formula": "GeSi₂₂₃H₃₂", "forms_relaxed_by_dft": 4, "bonded_neighbours_Å": {"Ge23": "Si11 2.35, Si38 2.40, Si7 2.43, Si39 2.43"}, "loewdin_charges_e": {"Ge23": -0.07, "mean of all atoms": 0.04}, "gap_eV": {"r²SCAN+rVV10": 0.65, "HSE06-D3(BJ)": 1.04}, "band_edges_from_the_vacuum_eV": {"r²SCAN+rVV10": {"highest_filled": -5.31, "lowest_empty": -4.66}, "HSE06-D3(BJ)": {"highest_filled": -5.49, "lowest_empty": -4.45}}, "dipole_e_Å": -0.3, "positions_Å": "Si7 8.18 3.75 25.05; Si11 8.58 7.60 24.27; Ge23 7.64 5.58 23.54; Si38 5.64 5.68 22.23; Si39 9.47 5.68 21.95"}, {"state": "Ge in the third atomic layer (between the dimer rows)", "formula": "GeSi₂₂₃H₃₂", "forms_relaxed_by_dft": 2, "bonded_neighbours_Å": {"Ge38": "Si22 2.40, Si23 2.40, Si54 2.40, Si58 2.40"}, "loewdin_charges_e": {"Ge38": -0.07, "mean of all atoms": 0.04}, "gap_eV": {"r²SCAN+rVV10": 0.64, "HSE06-D3(BJ)": 1.04}, "band_edges_from_the_vacuum_eV": {"r²SCAN+rVV10": {"highest_filled": -5.31, "lowest_empty": -4.66}, "HSE06-D3(BJ)": {"highest_filled": -5.49, "lowest_empty": -4.44}}, "dipole_e_Å": -0.29, "positions_Å": "Si22 3.65 5.80 23.54; Si23 7.71 5.56 23.54; Ge38 5.68 5.68 22.26; Si54 5.65 3.76 20.82; Si58 5.71 7.60 20.82"}, {"state": "Ge in the third atomic layer (under a dimer row)", "formula": "GeSi₂₂₃H₃₂", "forms_relaxed_by_dft": 2, "bonded_neighbours_Å": {"Ge39": "Si55 2.36, Si59 2.36, Si23 2.43, Si24 2.43"}, "loewdin_charges_e": {"Ge39": -0.06, "mean of all atoms": 0.04}, "gap_eV": {"r²SCAN+rVV10": 0.65, "HSE06-D3(BJ)": 1.05}, "band_edges_from_the_vacuum_eV": {"r²SCAN+rVV10": {"highest_filled": -5.31, "lowest_empty": -4.66}, "HSE06-D3(BJ)": {"highest_filled": -5.49, "lowest_empty": -4.44}}, "dipole_e_Å": -0.3, "positions_Å": "Si23 7.65 5.56 23.56; Si24 11.28 5.80 23.56; Ge39 9.47 5.68 21.95; Si55 9.43 3.75 20.58; Si59 9.50 7.61 20.58"}, {"state": "Ge in the fourth atomic layer (between the dimer rows)", "formula": "GeSi₂₂₃H₃₂", "forms_relaxed_by_dft": 2, "bonded_neighbours_Å": {"Ge58": "Si75 2.39, Si42 2.40, Si38 2.40, Si74 2.40"}, "loewdin_charges_e": {"Ge58": -0.07, "mean of all atoms": 0.04}, "gap_eV": {"r²SCAN+rVV10": 0.64, "HSE06-D3(BJ)": 1.04}, "band_edges_from_the_vacuum_eV": {"r²SCAN+rVV10": {"highest_filled": -5.31, "lowest_empty": -4.66}, "HSE06-D3(BJ)": {"highest_filled": -5.49, "lowest_empty": -4.45}}, "dipole_e_Å": -0.29, "positions_Å": "Si38 5.68 5.65 22.27; Si42 5.68 9.49 22.27; Ge58 5.71 7.57 20.84; Si74 3.85 7.57 19.33; Si75 7.57 7.57 19.33"}, {"state": "Ge in the fourth atomic layer (under a dimer row)", "formula": "GeSi₂₂₃H₃₂", "forms_relaxed_by_dft": 2, "bonded_neighbours_Å": {"Ge59": "Si76 2.35, Si75 2.36, Si43 2.36, Si39 2.36"}, "loewdin_charges_e": {"Ge59": -0.11, "mean of all atoms": 0.04}, "gap_eV": {"r²SCAN+rVV10": 0.64, "HSE06-D3(BJ)": 1.04}, "band_edges_from_the_vacuum_eV": {"r²SCAN+rVV10": {"highest_filled": -5.31, "lowest_empty": -4.67}, "HSE06-D3(BJ)": {"highest_filled": -5.49, "lowest_empty": -4.45}}, "dipole_e_Å": -0.29, "positions_Å": "Si39 9.47 5.65 21.99; Si43 9.47 9.49 21.98; Ge59 9.50 7.57 20.61; Si75 7.51 7.57 19.33; Si76 11.47 7.57 19.33"}, {"state": "Ge in the sixth atomic layer", "formula": "GeSi₂₂₃H₃₂", "forms_relaxed_by_dft": 2, "bonded_neighbours_Å": {"Ge87": "Si102 2.36, Si75 2.37, Si71 2.37, Si103 2.38"}, "loewdin_charges_e": {"Ge87": -0.08, "mean of all atoms": 0.04}, "gap_eV": {"r²SCAN+rVV10": 0.64, "HSE06-D3(BJ)": 1.03}, "band_edges_from_the_vacuum_eV": {"r²SCAN+rVV10": {"highest_filled": -5.31, "lowest_empty": -4.67}, "HSE06-D3(BJ)": {"highest_filled": -5.49, "lowest_empty": -4.45}}, "dipole_e_Å": -0.29, "positions_Å": "Si71 7.49 3.76 19.37; Si75 7.54 7.60 19.37; Ge87 7.53 5.68 17.97; Si102 5.65 5.68 16.54; Si103 9.49 5.68 16.62"}, {"state": "Ge in the ninth atomic layer", "formula": "GeSi₂₂₃H₃₂", "forms_relaxed_by_dft": 2, "bonded_neighbours_Å": {"Ge139": "Si122 2.37, Si151 2.37, Si155 2.37, Si123 2.38"}, "loewdin_charges_e": {"Ge139": -0.08, "mean of all atoms": 0.04}, "gap_eV": {"r²SCAN+rVV10": 0.64, "HSE06-D3(BJ)": 1.03}, "band_edges_from_the_vacuum_eV": {"r²SCAN+rVV10": {"highest_filled": -5.3, "lowest_empty": -4.67}, "HSE06-D3(BJ)": {"highest_filled": -5.49, "lowest_empty": -4.45}}, "dipole_e_Å": -0.29, "positions_Å": "Si122 5.65 7.57 15.22; Si123 9.49 7.57 15.27; Ge139 7.58 7.57 13.85; Si151 7.58 5.65 12.46; Si155 7.58 9.49 12.46"}]}, "run_times": ["r²SCAN+rVV10 relaxation in our DFT code, with the learned potential PET-MAD choosing the steps, 18 runs (256 atoms): 125 to 363 s each on 16 vCPUs (AMD EPYC, AMD EPYC 9755, Intel Xeon).", "r²SCAN+rVV10 single point in our DFT code, with a search for lower electronic states, 18 runs (256 atoms): 361 to 1,193 s each on 16 vCPUs (AMD EPYC, AMD EPYC 9755, Intel Xeon).", "rev-vdW-DF2 single point in our DFT code, with a search for lower electronic states, 8 runs (256 atoms): 130 to 462 s each on 16 vCPUs (AMD EPYC, AMD EPYC 9755).", "RPBE single point in our DFT code, with a search for lower electronic states, 8 runs (256 atoms): 120 to 414 s each on 16 vCPUs (AMD EPYC, AMD EPYC 9755, Intel Xeon).", "a run of our DFT code that needed more memory, 8 runs (256 atoms): 753 to 1,909 s each on 16 vCPUs (AMD EPYC, AMD EPYC 9755, Intel Xeon).", "HSE06-D3(BJ) single point in our DFT code, with a search for lower electronic states, 8 runs (256 atoms): 1,112 to 1,466 s each on 32 vCPUs (AMD EPYC 9755)."]}